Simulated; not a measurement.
{"material": "amorphous La₅₃Si₃₇Al₁₀ oxynitride with 8% N", "family": "silicate, aluminate and oxynitride glasses", "design": {"Al": 10, "Mg": 0, "Sr": 0, "La": 53, "Y": 0, "Sc": 0, "Ta": 0, "Ti": 0, "nitrogen": 8}, "nominal_atomic_percent": {"La": 20.23, "Si": 14.12, "Al": 3.82, "O": 56.89, "N": 4.95}, "method": "A learned potential (a NEP fitted to r²SCAN) cooled 16 melts of about 400 atoms from 3594 K at 7 K/ps in LAMMPS. Anions were kept from pairing in the melts, and any percentage of N in the name is of the anions. The densities and neighbours are the potential's, at 300 K, over the 16 that stayed amorphous. The mean coordination counts the anions around a cation, which lie within 2.4 Å of Al, 3.2 Å of La and 2.1 Å of Si, or 0.1 Å more for nitrogen. The neighbours are counted in the same way. The rest are means over small cells, which the potential quenched faster. r²SCAN in the DFT code relaxed the atoms without spin, in a cell whose volume the potential had set, and HSE06 was run on the result. A gap lies between a cell's highest filled and lowest empty levels at Γ, so tail and defect states count. The formation energy is from the elements' crystals and O₂ and N₂ molecules, with no correction. The quench is many orders of magnitude faster than any real melt's, and the glass has no hydrogen or pores, so a deposited film may be denser or lighter. This composition may crystallise, unmix or lose nitrogen when it is really melted.", "check_against_measurements": {"summary": "This method's density was compared with 56 measurements on bulk silicate, aluminate and oxynitride glasses, of which 23 were new after the potential's last refit. It was 4% low on average and 11% low at worst, in the only glass with Ta, and a change between two glasses was off by 3.7% (root mean square). Only one glass had Ti, and every one with nitrogen also had Mg, Sr, Sc, Y or La. The number density is the same quantity over the known mean mass, so it has the same errors. No deposited film was compared, and nor was any gap, formation energy or coordination number.", "properties": {"density": {"bar": "met", "least_change_taken_as_resolved": "8%"}, "number density": {"bar": "met", "least_change_taken_as_resolved": "8%"}}}, "density_g_per_cm3": {"mean": 4.823, "standard_error": 0.01}, "atoms_per_nm3": {"mean": 67.736, "standard_error": 0.142}, "mean_coordination": {"mean": 5.745, "standard_error": 0.011}, "formation_energy_ev_per_atom": {"mean": -3.234, "standard_error": 0.012}, "r2scan_gap_ev": {"mean": 3.86, "standard_error": 0.122}, "hse06_gap_ev": {"mean": 4.859, "standard_error": 0.137}, "each_glass_density_g_per_cm3": [4.834, 4.829, 4.747, 4.898, 4.817, 4.854, 4.856, 4.807, 4.868, 4.802, 4.808, 4.756, 4.797, 4.86, 4.831, 4.808], "neighbours": {"Al": {"O": {"number": 3.75, "distance_angstrom": 1.788}, "N": {"number": 0.377, "distance_angstrom": 1.855}}, "La": {"O": {"number": 6.801, "distance_angstrom": 2.574}, "N": {"number": 0.469, "distance_angstrom": 2.702}}, "Si": {"O": {"number": 3.382, "distance_angstrom": 1.644}, "N": {"number": 0.618, "distance_angstrom": 1.706}}}, "small_cells": {"asked": 6, "relaxed": 6, "with_hse06": 6, "whose_relaxation_ended_early": 0, "with_crystalline_order": 0}, "run_times": ["a learned potential's quench at 7 K/ps in LAMMPS, 4 melts to a run, 4 runs (398 to 401 atoms): 2,534 to 4,095 s each on 4 vCPUs (AMD EPYC, Intel Xeon).", "a learned potential's quench of 6 small cells in LAMMPS (81 atoms): 174 s on 4 vCPUs (Intel Xeon).", "r²SCAN relaxation, 6 runs (79 to 81 atoms): 31 to 68 s each on 16 vCPUs (AMD EPYC).", "r²SCAN single point, 6 runs (79 to 81 atoms): 7 to 14 s each on 16 vCPUs (AMD EPYC, Intel Xeon).", "HSE06 single point, 6 runs (79 to 81 atoms): 15 to 31 s each on 16 vCPUs (AMD EPYC)."]}